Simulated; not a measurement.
{"formula": "RbHgUCl6", "space_group": "P-31c", "property": "refractive index and optical absorption", "method": {"name": "r²SCAN+rVV10 by independent particles, moved to HSE06's gap, without excitons, local fields, phonons or spin–orbit coupling", "program": "dft", "known_error": "We have no test on magnets, and in our tests on 54 other crystals with direct gaps over 1.2 eV, it missed the refractive index measured below the gap by 3% on average."}, "notes": ["Spin–orbit coupling, which is left out, splits a partly filled f shell, and may change the gap and this spectrum markedly.", "The onsets share the error of HSE06's gap. We have no test on such magnets, and in our tests on four magnetic dioxides of actinides HSE06 missed the measured gap by 0.3 eV on average.", "The remaining notes are on the crystal's structure and ground state.", "A partly filled 5f shell has several states in r²SCAN, and a calculation can end in one that is up to 0.1 eV per atom above the lowest, with another gap and another ranking of the magnetic orders. In our tests against measurement, r²SCAN bound uranium's fluorides and chlorides too strongly, by 0.06 to 0.24 eV per atom, and most at its highest valences.", "The ground state's moments on uranium are the spins alone, without the orbital moments that spin–orbit coupling brings. The real moments on uranium, and their order, may be quite different, or they may vanish.", "r²SCAN puts the filled 5f levels of uranium too high and the empty ones too low, so the real gap may be much wider than r²SCAN's, as it was by 1.5 to 2 eV in our tests of three dioxides.", "With spin–orbit coupling a gap in r²SCAN+rVV10 is usually too narrow, so it needn't be nearer the real one than the gap without.", "r²SCAN+rVV10 can choose the wrong magnetic order, or give one to a crystal that really has none."], "caution": "Some of these results are doubtful; see the notes after them.", "structure": {"cell": {"a": 8.196, "c": 10.823}, "sites": [["Rb", "2c", "1/3", "2/3", 0.25], ["Hg", "2b", 0, 0, 0], ["U", "2d", "2/3", "1/3", 0.25], ["Cl", "12i", 0.0783, 0.4122, 0.6173]], "relaxed_in": "r²SCAN+rVV10", "starting_structure": "a calculated one from the Alexandria database"}, "values": {"refractive_index_at_long_wavelengths": 2.03, "electronic_permittivity": 4.1, "refractive_index_at_589_nm": 1.23, "refractive_index_at_589_nm_by_polarisation": {"across c": 1.11, "along c": 1.49}, "birefringence_at_long_wavelengths": 0.08, "birefringence_at_589_nm": 0.554, "abbe_number": null, "onset_of_direct_absorption_at_1_per_μm_eV": 1.49, "onset_above_band_gap_eV": 0.03, "onset_of_direct_absorption_at_10_per_μm_eV": 1.6, "direct_absorption_at_589_nm_per_μm": 5.0, "efficiency_of_an_ideal_solar_cell_0.5_μm_thick_by_direct_absorption_percent": 26.1}, "ground_state": {"method": "r²SCAN+rVV10", "program": "dft", "energy_above_hull_meV_per_atom": 121, "magnetic_order": "antiferromagnetic"}, "notes_on_the_results": {"notes": ["Every transition is moved up by 0.52 eV, which makes the least direct gap 1.46 eV, as in HSE06. That is also its band gap.", "The transition across r²SCAN+rVV10's least direct gap is forbidden or nearly so: its Kane energy 2|p|²/m is under 0.01 eV. No transition at that point up to 3.0 eV higher has a mean Kane energy of 1 eV.", "The polarisations' onsets lie close together: their spread, from where one reaches 1 per μm to where all do, is 0.07 eV.", "Up to 8 eV, the mean ε₂, smoothed by 0.1 eV, has 6 peaks, of which the lowest in energy and the most prominent are 5.0 at 1.8 eV, 1.0 at 2.5 eV, 2.7 at 6.0 eV and 2.5 at 6.6 eV.", "Light of 589 nm lies above the direct gap, so the index there is the real part of a complex one, which we haven't tested and which can change fast with the wavelength. The mean index rises by 0.3622 from 656 to 486 nm, for an Abbe number of 0.7, which doesn't count, since the crystal absorbs at or near those wavelengths.", "Sunlight (AM1.5G) offers 30.3 mA/cm² above the band gap of 1.46 eV, of which a film 500 nm thick on a mirror, with no reflection at its front, absorbs 24.5. With only the radiative loss of a perfect absorber with that gap, a film's efficiency would be 26.1%.", "In a magnet one shift for all transitions is crude, and those within an ion's own shell, which colour many such crystals, are missing. With uranium, spin–orbit coupling could lower the edge by anything from almost nothing to about 1.2 eV, and no value from this spectrum is corrected for that. If p, d or f levels of Hg and uranium form a band edge, spin–orbit coupling mixes them, which can brighten a weak or forbidden transition, though not one that parity forbids. r²SCAN+rVV10 misplaces the f levels of uranium, so the transitions from or to them are unreliable.", "The order of its spins splits polarisations that the given structure makes alike, so the spread of the onsets is unsure, and the birefringence may owe something to that order.", "The remaining notes are on the crystal's structure and ground state.", "The crystal's relaxation moved far from the starting structure.", "The crystal's strongest bonds, judged by their lengths, formed layers before its relaxation, and now form a three-dimensional network.", "The spins lie 7.2 Å or more apart and hardly couple, so they would be paramagnetic at all but the lowest temperatures.", "The ground state's band edges weren't searched for again with spin–orbit coupling, so its gap with that may be too wide."]}, "run_times": {"this_property": ["HSE06 single point with band energies, 2 runs (36 atoms, 4 k-points, bands at 6 k-points, spin-polarised): 20 to 28 min each on 32 vCPUs (Intel Xeon).", "PBEsol+U single point, 2 runs (36 atoms, 4 k-points, spin-polarised): 64 to 65 s each on 4 vCPUs (Intel Xeon).", "PBEsol+U search for the lowest filling of the orbitals (36 atoms, 4 k-points, spin-polarised, light settings): 3.0 min on 16 vCPUs (Intel Xeon).", "r²SCAN+rVV10 single point with independent-particle optics (36 atoms, 48 k-points, 261 empty bands, k·p interpolation between the k-points, spin-polarised): 3.4 h on 32 vCPUs (Intel Xeon).", "r²SCAN+rVV10 single point with independent-particle optics (36 atoms, 48 k-points, 1 k-point for the optics, 108 empty bands, spin-polarised): 4.1 min on 16 vCPUs (Intel Xeon).", "Together these used 135 vCPU-hours."]}}